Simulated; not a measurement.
{"formula": "CsLiNd2S4", "space_group": "Cmcm", "property": "effective masses", "method": {"name": "r²SCAN+rVV10 without spin–orbit coupling or phonons, as the bare bands' conductivity masses, averaged over each edge's carriers at 300 K", "program": "Our DFT code and BoltzTraP2 26.3.1", "known_error": "We have no test with 4f electrons in the core, and in our tests against HSE06 with spin–orbit coupling, r²SCAN's mean masses were 8% off for the electrons of 12 semiconductors and 13% off for the holes of nine, which were mostly too light."}, "notes": ["A carrier's mass is the harmonic mean over directions.", "The distance to the next band is the least at one k-point, among the states within 0.1 eV of the edge.", "Real 4f levels, which are left out, can lie within the gap, and then take the place of a band edge.", "Coordinates of k are in the reciprocal axes of the conventional cell.", "The remaining notes are on the crystal's structure and ground state.", "Nd is calculated as trivalent, with its 4f electrons held in the core, so their moment and levels are left out. Its PAW file is pslibrary's, regenerated with an added f projector that was set by agreement with VASP.", "The gap in r²SCAN+rVV10 is usually too narrow, but the 4f levels that are left out, above all Pr's and Tb's, can really lie inside a wide gap, and make the real one narrower still."], "values": {"electron_mass_mₑ": 0.58, "electron_masses_by_direction_mₑ": {"along a": 0.3, "along b": 0.85, "along c": 1.6}, "electron_density_of_states_mass_mₑ": 0.72, "effective_density_of_conduction_states_at_300_K_per_cm3": 1.5e+19, "conduction_bottom_at": "zone-boundary point k = (0, 1, 0)", "distance_to_the_next_conduction_band_eV": 0.03, "hole_mass_mₑ": 1.7, "hole_masses_by_direction_mₑ": {"along c": 0.88, "along a": 2.2, "along b": 4.8}, "hole_density_of_states_mass_mₑ": 3.3, "effective_density_of_valence_states_at_300_K_per_cm3": 1.5e+20, "valence_top_at": "near k = (0, 1, 0.39)", "distance_to_the_next_valence_band_eV": 0.0}, "structure": {"cell": {"a": 4.177, "b": 14.149, "c": 14.36}, "sites": [["Cs", "4c", 0, 0.1045, 0.25], ["Li", "4c", 0, 0.8275, 0.25], ["Nd", "8f", 0, 0.3659, 0.0592], ["S", "4a", 0, 0, 0], ["S", "4c", 0, 0.4116, 0.25], ["S", "8f", 0, 0.2583, 0.6061]], "relaxed_in": "r²SCAN+rVV10", "starting_structure": "a calculated one from the Alexandria database"}, "ground_state": {"method": "r²SCAN+rVV10", "program": "our DFT code", "energy_above_hull_meV_per_atom": 0, "magnetic_order_without_4f_moments": "none"}, "run_times": {"this_property": ["Our DFT code, r²SCAN+rVV10 single point with band energies, 6 runs (16 atoms, 24 k-points): from 9 s (bands at 40 k-points) to 45 s (bands at 320 k-points) on 16 vCPUs, summing to 2.0 min.", "Our DFT code, r²SCAN+rVV10 single point with band energies (16 atoms, 24 k-points, bands at 1 k-point): 14 s on 4 vCPUs (Intel Xeon).", "BoltzTraP2, band interpolation and Boltzmann transport (16 atoms, 8 bands, 648 irreducible k-points): 30 s on 4 vCPUs (AMD EPYC).", "Together these used 35 vCPU-minutes."]}}